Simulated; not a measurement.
{"formula": "SrPt4As6", "space_group": "C2/c", "property": "quasiparticle band gap", "method": {"name": "G₀W₀ from HSE06 with the DFT code's correction for the incomplete basis, without phonons or spin–orbit coupling, but for the values that name the coupling", "program": "The DFT code, with the basis correction from", "known_error": "In our tests on 16 compounds of Ru, Pd, Os or Pt, G₀W₀ from HSE06 with the basis correction and the self-energy's diagonal alone missed 11 measured band gaps by 0.3 eV on average (by 53% in the median) and by 0.7 at worst, and was too wide in 10 and too narrow in 1. It lay from 0.14 eV above to 1.04 eV above the 5 measured optical gaps, which excitons can lower, and differed from them by 27% in the median. Spin–orbit coupling was included in 3 of those tests."}, "notes": ["For the gap with spin–orbit coupling, each band edge is moved as the coupling moves it in r²SCAN.", "Coordinates of k are in the reciprocal axes of the conventional cell."], "caution": "The crystal's structure or ground state is in some doubt; see the notes after the results.", "structure": {"cell": {"a": 8.641, "b": 8.371, "c": 12.042, "beta": 90.9}, "sites": [["Sr", "4e", 0, 0.0941, 0.25], ["Pt", "4a", 0, 0, 0], ["Pt", "4b", 0, 0.5, 0], ["Pt", "8f", 0.2158, 0.2099, 0.7503], ["As", "8f", 0.1157, 0.4809, 0.6918], ["As", "8f", 0.1313, 0.2462, 0.9454], ["As", "8f", 0.2484, 0.3709, 0.4436]], "relaxed_in": "r²SCAN", "starting_structure": "a calculated one from the Materials Project"}, "values": {"band_gap_eV": 0.45, "gap_type": "indirect, but nearly direct", "valence_top_at": "near k = (0.73, 0, 0)", "conduction_bottom_at": "near k = (0.5, 0, 0)", "least_direct_gap_eV": 0.52, "least_direct_gap_at": "near k = (0.64, 0, −0.05)", "numerical_error_eV": 0.26, "quasiparticle_weight_at_valence_top": 0.79, "quasiparticle_weight_at_conduction_bottom": 0.79, "gap_between_the_same_states_in_HSE06_eV": 0.44, "gap_between_the_same_states_with_bare_exchange_eV": 3.7, "band_gap_with_spin_orbit_eV": 0.49, "least_direct_gap_with_spin_orbit_eV": 0.56}, "ground_state": {"method": "r²SCAN", "program": "dft", "energy_above_hull_meV_per_atom": 0, "band_gap_eV": 0.27, "band_gap_with_spin_orbit_eV": 0.33, "magnetic_order": "none"}, "notes_on_the_results": {"notes": ["At their nearest, the two edges' k-points lie 0.17 Å⁻¹ apart.", "On 18 k-points, with the screening and the empty bands cut off at 100 eV, G₀W₀'s gap is an unconverged 0.63 eV between the final edge states. Extrapolating the mesh, from 9 and 18 points, changes that by −0.01 eV. The DFT code's own correction for the incomplete basis, taken from two further runs on 9 k-points, one without it and one with it and with the program's own choice of bands and screening cutoff, changes it by −0.17 eV. An edge lies between the mesh's points, where the correction is interpolated. The numerical error is about ±0.26 eV, mostly from the basis. The basis's share of that error isn't measured for this crystal, but is taken as 40% of the correction, and at least 0.25 eV.", "The compact d levels of Pt converge very slowly with the basis in GW, so where they form a band edge, the gap rests on the DFT code's correction for that basis, and may be off by a few tenths of an eV. Its accuracy isn't established for Pt, where the error may be larger.", "With the coupling, r²SCAN's least direct gap is 0.39 eV. Its bands are taken not to be inverted, since the states on the gap's two sides don't exchange their weights on the elements.", "As is usual, this G₀W₀ takes only the self-energy's diagonal, and linearises the quasiparticle equation. The weights Z are from the runs without the basis correction.", "The DFT code gives the quasiparticle levels and their correction for the basis, and our own scripts extrapolate them in k-points and interpolate them onto a denser mesh of k-points.", "The remaining notes are on the crystal's structure and ground state.", "The ground state's band edges weren't searched for again with spin–orbit coupling, so its gap with that may be too wide."]}, "run_times": {"this_property": ["G₀W₀@HSE06 quasiparticle energies with their ground state (22 atoms, 9 k-points, 1,161 bands, 100 eV screening cutoff): 30 s on 16 vCPUs (AMD EPYC).", "G₀W₀@HSE06 quasiparticle energies with their ground state (22 atoms, 18 k-points, 1,161 bands, 100 eV screening cutoff): 1.8 min on 60 vCPUs (Intel Xeon).", "r²SCAN single point with band energies, 3 runs (22 atoms): from 7 s (75 k-points, bands at 8 k-points) to 14 s (48 k-points, bands at 9 k-points) on 16 vCPUs, summing to 28 s.", "G₀W₀@HSE06 quasiparticle energies without the basis correction, with their ground state (22 atoms, 9 k-points, 1,161 bands, 100 eV screening cutoff): 4.5 min on 4 vCPUs (Intel Xeon).", "G₀W₀@HSE06 quasiparticle energies with the basis correction, with their ground state (22 atoms, 9 k-points, 765 bands, 101 eV screening cutoff): 4.3 min on 4 vCPUs (Intel Xeon).", "r²SCAN+SOC single point with band energies, 2 runs (22 atoms, 48 k-points): 24 s (bands at 9 k-points) and 55 s (with a search for the band edges over many further k-points) on 16 vCPUs (AMD EPYC).", "Together these used 3.0 vCPU-hours."]}}